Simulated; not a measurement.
{"formula": "Rb2KAl3F12", "space_group": "R-3m", "property": "Bader charges", "method": {"name": "r²SCAN, with Bader's analysis of the density", "program": "our DFT code", "known_error": "In our tests on over 100 crystals, our DFT code's and VASP's mean charges of an element differed by 0.01 e in the median, and by about 0.3 e at most, in perchlorates, where our DFT code's match a calculation with all the electrons."}, "notes": ["A Bader charge is not an oxidation state: in a salt it's usually smaller, and in an alloy it also counts how the atoms share the space.", "Our own script averages the atoms' charges, and gives any maximum of the density on a bond between two like atoms of a non-metal or metalloid to those atoms.", "The remaining notes are on the crystal's structure and ground state.", "The gap of a halide in r²SCAN is typically 25 to 35% too narrow, by our tests."], "values": {"mean_charges_e": {"Rb": 0.93, "K": 0.9, "Al": 2.64, "F": -0.89}, "mean_basin_volumes_Å3": {"Rb": 27.7, "K": 17.6, "Al": 3.0, "F": 14.5}}, "structure": {"cell": {"a": 7.041, "c": 17.931}, "sites": [["Rb", "6c", 0, 0, 0.3811], ["K", "3a", 0, 0, 0], ["Al", "9d", 0.5, 0, 0.5], ["F", "18h", 0.1252, 0.8748, 0.1553], ["F", "18h", 0.1471, 0.8529, 0.7367]], "relaxed_in": "r²SCAN", "starting_structure": "a calculated one from the Alexandria database"}, "ground_state": {"method": "r²SCAN", "program": "our DFT code", "energy_above_hull_meV_per_atom": 5, "magnetic_order": "none"}, "run_times": {"this_property": ["Our DFT code, r²SCAN single point with Bader charges (18 atoms, 196 k-points): 27 s on 4 vCPUs (Intel Xeon)."]}}